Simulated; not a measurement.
{"formula": "Cu2SiO3", "space_group": "Imm2", "property": "surface energy and band edges", "of": {"face": "(1 0 0)", "termination": "Cu2SiO3, with Cu2SiO3 at 1.42 Å beneath it as cut"}, "method": {"name": "r²SCAN on a slab, with HSE06 for the band edges that are marked so", "program": "dft", "known_error": "In our tests on ten faces, ionisation energies were on average 0.4 eV off in HSE06 and 0.8 in r²SCAN, and up to 1.1 and 1.7 too low (MgO), and seven faces' affinities 0.3 and 0.4 eV off on average, and up to 0.9 and 1.2; the surface energy is untested."}, "notes": ["The cut parts groups that share a corner in the crystal, and leaves the bridging O on only one of them. Such a face may bond again in a way that wasn't found, and lie much lower.", "The band edges are the crystal's own, and leave out the face's states in the gap.", "The cut breaks 8.5 Cu–O (2.07 Å) and 4.3 Si–O (1.67 Å) bonds per nm², besides 17.1 Cu–Cu (2.68 to 2.83 Å) contacts, for the two new faces together.", "The slab is bare and stoichiometric. A learned potential (PET-OMat) chose its cut and starting positions, from which r²SCAN relaxed it, with its middle held. A reconstruction may have been missed.", "The remaining notes are on the crystal's structure and ground state.", "r²SCAN binds monovalent Cu in oxides too weakly against divalent Cu and the metal, by about 0.1 eV for each Cu atom in our test against measurement. So it makes Cu₂O unstable against CuO and Cu, though the real one is stable.", "r²SCAN puts Cu's and Ag's filled d levels too high, so such a compound's gap is typically 0.8 to 1.5 eV too narrow, and can close."], "caution": "Some of these results are doubtful; see the notes after them.", "structure": {"cell": {"a": 2.834, "b": 10.689, "c": 4.382}, "sites": [["Cu", "4d", 0, 0.278, 0], ["Si", "2a", 0, 0, 0.0418], ["O", "2b", 0, 0.5, 0.341], ["O", "4d", 0, 0.1264, 0.2458]], "relaxed_in": "r²SCAN", "starting_structure": "a guess, made by putting other elements into a known structure and scaling its cell", "slab": {"atoms": 72, "thickness_A": 17.0, "surface_cell": {"a": 4.38, "b": 10.69, "gamma": 90.0}}}, "values": {"surface_energy_J_per_m2": null, "ionisation_energy_eV": 5.86, "electron_affinity_eV": 4.92, "ionisation_energy_hse06_eV": 6.98, "electron_affinity_hse06_eV": 4.58, "gap_at_face_eV": 0.13, "filled_surface_states_above_valence_top_eV": 0.81, "tensile_surface_stress_averaged_over_directions_N_per_m": 1.4, "outer_atoms_move_out_from_slab_middle_A": {"O": {"least": -0.19, "greatest": 0.43}, "Cu": -0.02, "Si": -0.06}}, "ground_state": {"method": "r²SCAN", "program": "dft", "energy_above_hull_meV_per_atom": 231, "magnetic_order": "none"}, "notes_on_the_results": {"notes": ["Relaxed in a learned potential, the crystal would itself distort in this face's cell. That may have lowered the surface energy by up to 0.17 J/m², so it isn't given as a value. The slab's free planes may have distorted too, so its other values are less sure.", "The surface energy isn't converged with thickness: a thinner slab gives 1.04 J/m².", "The remaining notes are on the crystal's structure and ground state.", "The crystal's relaxation moved far from the starting structure."]}, "run_times": {"this_property": ["The learned potential PET-OMat, first guess at the structure, which DFT may not use (6 atoms): 9 s on 4 vCPUs (AMD EPYC).", "The learned potential PET-OMat, screening and relaxations of candidate slabs, 4 runs (at most 128 atoms): from 94 s (1 face) to 6.7 min (14 faces) on 16 vCPUs (AMD EPYC), summing to 13 min.", "r²SCAN relaxation in a fixed cell, 8 runs (cell with vacuum): from 40 s (48 atoms, 18 k-points, 6 steps) to 3.3 min (54 atoms, 42 k-points, 10 steps) on 16 vCPUs (AMD EPYC), summing to 12 min.", "r²SCAN single point, 16 runs: from 18 s (36 atoms, 12 k-points, cell with vacuum) to 3.0 min (54 atoms, 100 k-points, cell with vacuum) on 16 vCPUs (AMD EPYC), summing to 22 min.", "r²SCAN single point, 4 runs: from 21 s (6 atoms, 540 k-points) to 52 s (48 atoms, 8 k-points, cell with vacuum) on 4 vCPUs (AMD EPYC), summing to 1.9 min.", "r²SCAN single point with band energies (72 atoms, 21 k-points, bands at 21 k-points, cell with vacuum): 95 s on 16 vCPUs (AMD EPYC).", "r²SCAN single point with band energies, 2 runs (6 atoms, bands at 1 k-point): 8 s (288 k-points) and 10 s (384 k-points) on 4 vCPUs (AMD EPYC).", "HSE06 single point (6 atoms, 288 k-points): 13 s on 16 vCPUs (AMD EPYC).", "HSE06 single point, 3 runs (cell with vacuum): from 1.8 min (36 atoms, 12 k-points) to 2.9 min (36 atoms, 16 k-points) on 16 vCPUs (AMD EPYC), summing to 6.9 min.", "Together these used 15 vCPU-hours.", "These runs were for 4 cuts of its faces together."]}}